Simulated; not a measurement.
{"formula": "Mn2MoAl", "space_group": "P4/mmm", "property": "orbital make-up of the electronic states", "method": {"name": "r²SCAN, with Löwdin's projections of the states", "program": "our DFT code", "known_error": "In our tests on 61 crystals, our DFT code and VASP agreed within 0.05 eV on a centre and 1 point on a share nine times in ten, but another choice of orbitals often changes a share by 10 to 60% of itself, and typically moves a centre by 0.1 eV, or by 0.3 for an early metal's d and 0.7 for a metal's p."}, "notes": ["Our DFT code projects the states on free atoms' orbitals, made orthogonal by Löwdin's method, and our own script averages over energy, so counts and shares are approximate.", "A shell's centre is the mean energy of the middle 80% of its filled states, over all its element's atoms, and its marks are the means around their 10% and 90% points. Its count includes its share of the bonds, so a formally empty shell has one too.", "Energies are from the Fermi level, and states are counted down to −12 eV, or −17 for Mo 4d and Al 3p. A shell may have gaps between its marks, so its centre is a mean and needn't be a level. Weight in a distant band can pull a mark far out, and the centre too.", "Densities of states are of both spins, and are converged to about 5%, except beside narrow peaks and in dips. Those at the Fermi level are averaged over about 0.1 eV, so beside a steep edge they take in its tail.", "The rest of the states lies in shells that aren't named, such as most elements' outer s, or in no orbital, as between the atoms. Most metals' empty p shells aren't projected on, so their neighbours' counts and shares take in part of that weight.", "The remaining notes are on the crystal's structure and ground state.", "r²SCAN can give a metal moments that are too large, or that the real one lacks, and can choose the wrong order.", "r²SCAN's large moments on Mn made several metals' volumes over 5% too large in our tests."], "structure": {"cell": {"a": 3.136, "c": 5.928}, "sites": [["Mn", "2g", 0, 0, 0.2437], ["Mo", "1c", 0.5, 0.5, 0], ["Al", "1d", 0.5, 0.5, 0.5]], "relaxed_in": "r²SCAN", "starting_structure": "a calculated one from the Open Quantum Materials Database"}, "values": {"filled_shells": {"Mn 3d": {"electrons_per_atom": 5.7, "centre_eV": -2.86, "lower_mark_eV": -4.4, "upper_mark_eV": -1.0}, "Mo 4d": {"electrons_per_atom": 5.4, "centre_eV": -2.61, "lower_mark_eV": -4.5, "upper_mark_eV": -0.6}, "Al 3p": {"electrons_per_atom": 2.6, "centre_eV": -3.45, "lower_mark_eV": -6.8, "upper_mark_eV": -0.9}}, "states_at_the_fermi_level_per_eV_per_atom": 0.59, "mean_states_per_eV_per_atom_in_ranges_from_the_fermi_level": {"−1.5 to 0 eV": 0.7, "−0.3 to 0 eV": 0.57, "0 to 0.3 eV": 0.59, "0 to 1.5 eV": 0.83}, "shares_at_the_fermi_level_percent": {"Mo 4d": 44, "Mn 3d": 39, "Al 3p": 7, "the rest": 10}, "states_at_the_fermi_level_per_eV_per_atom_of_its_element": {"Mn 3d": 0.46, "Mo 4d": 1.04, "Al 3p": 0.17}}, "ground_state": {"method": "r²SCAN", "program": "our DFT code", "energy_above_hull_meV_per_atom": 125, "magnetic_order": "ferrimagnetic"}, "notes_on_the_results": {"notes": ["Within 1.5 eV of the Fermi level the density of states, per eV and atom and averaged over about 0.1 eV, is highest (1.32) at +1.05 eV. Within 1.5 eV of the Fermi level it is lowest (0.56) at −0.20 eV.", "The remaining notes are on the crystal's structure and ground state.", "Another structure of this formula, one built by analogy with a form of Mn₂WAl, in space group Fm-3m, lies 52 meV per atom below the crystal."]}, "run_times": {"this_property": ["Our DFT code, r²SCAN single point with density of states (4 atoms, 726 k-points, 4,851-point k-mesh for the density of states, spin-polarised): 31 s on 4 vCPUs (AMD EPYC)."]}}